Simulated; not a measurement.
{"formula": "MnHf3Se6", "space_group": "R-3", "property": "electric field gradients and quadrupole couplings", "method": {"name": "r²SCAN", "program": "dft", "known_error": "In our tests on 74 crystals, none a known magnet or with a U, 83 quadrupole couplings lay typically 10% from the measured ones, but small ones can be far off, and in four salts with nearly degenerate d orbitals Fe's Mössbauer splittings were mostly 1.6 to 3 times too large."}, "notes": ["The gradients are for atoms at rest. Vzz is the tensor's principal value of largest size. A coupling is the size of eQVzz/h, for the isotope's tabulated quadrupole moment Q (Stone, IAEA, INDC(NDS)-0833, 2021). A site's number counts its element's sites in the structure's order.", "Spin–orbit coupling is left out, which can move the gradients at and beside Hf. In our tests it moved some heavy elements' by next to nothing, and Bi's in Bi₂Se₃ by over half.", "The gradients are those of the magnetic state, whose order, uneven filling of the orbitals or slight distortion can give a site a gradient or an asymmetry that the structure's symmetry forbids. Where it makes a site's atoms differ, the largest is given. An NQR line leaves out the hyperfine field of that order, which would split it.", "The remaining notes are on the crystal's structure and ground state.", "Without a U, r²SCAN can turn an insulating sulfide or selenide with moments into a metal, as r²SCAN did GaV₄S₈ in our tests, though most such metals had no gap in HSE06 either.", "r²SCAN can give a metal moments that are too large, or that the real one lacks, and can choose the wrong order."], "caution": "Some of these results are doubtful; see the notes after them.", "values": {"sites": {"Mn": {"Vzz_1e21_V_per_m2": -4.12, "asymmetry": 0.07, "Vzz_axis": "along c", "isotope": "55Mn", "quadrupole_coupling_size_MHz": 32.9, "highest_NQR_line_MHz": 9.86}, "Hf1": {"Vzz_1e21_V_per_m2": -6.81, "asymmetry": 0.04, "isotope": "177Hf", "quadrupole_coupling_size_MHz": 555, "highest_NQR_line_MHz": 119}, "Hf2": {"Vzz_1e21_V_per_m2": -11.2, "asymmetry": 0.03, "isotope": "177Hf", "quadrupole_coupling_size_MHz": 916, "highest_NQR_line_MHz": 196}, "Se": {"Vzz_1e21_V_per_m2": 5.39, "asymmetry": 0.4}}}, "structure": {"cell": {"a": 6.474, "c": 18.951}, "sites": [["Mn", "3a", 0, 0, 0], ["Hf", "3b", 0, 0, 0.5], ["Hf", "6c", 0, 0, 0.1664], ["Se", "18f", -0.0007, 0.3357, 0.9179]], "relaxed_in": "r²SCAN", "starting_structure": "a guess, made by putting other elements into a known structure and scaling its cell"}, "ground_state": {"method": "r²SCAN", "program": "dft", "energy_above_hull_meV_per_atom": 8, "magnetic_order": "antiferromagnetic"}, "notes_on_the_results": {"notes": ["By Löwdin's projections, Mn's d orbitals hold 5.49 electrons, and dxy + dx²−y² − (dxz + dyz)/2 − dz² is −0.19, with z along the axis of Vzz. These counts move charge from anions to cations, so they compare only between sites with like neighbours, and to about 0.03 electron. A positive imbalance makes Vzz more positive, but uneven p orbitals, which aren't counted, often outweigh it.", "At Hf1, Hf2 and Se, a coarser mesh of k-points may change the gradient by up to a quarter, or by 0.04 × 10²¹ V/m² where it is small."]}, "run_times": {"this_property": ["r²SCAN single point with electric field gradients (20 atoms, 450 k-points, spin-polarised): 2.2 min on 32 vCPUs (AMD EPYC).", "r²SCAN single point with electric field gradients (20 atoms, 224 k-points, spin-polarised): 1.8 min on 16 vCPUs (AMD EPYC).", "r²SCAN single point (20 atoms, 256 k-points, spin-polarised): 3.7 min on 16 vCPUs (AMD EPYC).", "Together these used 2.6 vCPU-hours."]}}